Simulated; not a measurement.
{"material": "amorphous SiO₂/largely crystalline HfO₂ with an oxide layer of 50% Mo and 50% Ti", "family": "dipole layers between amorphous silica and largely crystalline hafnia", "design": {"dopant": "Mo", "codopant": "Ti", "share": 50}, "added_cations_1e14_per_cm2": {"Mo": 3.63, "Ti": 3.63}, "method": "Learned potentials made this structure. NEP89 quenched the two films, and PET-MAD relaxed them, and then, with every mass set to 25 u, melted the middle of the stack at 5000 K, held it at 3200 K for 4.5 ps, cooled it to 1400 K in 9 ps and then to 100 K, and relaxed it. r²SCAN at 500 eV (PAW, Γ point, dipole correction) then relaxed it for up to 12 steps, towards 0.12 eV/Å. Atoms tagged 0 stayed where the potentials put them, and those tagged 2 moved as one body. The undoped stacks' and crystalline oxides' values were calculated beforehand in the DFT code, with the same PAW files. A threshold shift is the vacuum step of a blank, which is the same stack with a layer of HfO₂, less this stack's.", "check_against_measurements": "This method missed its check: for six elements, differences between mean shifts were 0.32 V off, where 0.25 was allowed and predicting no change gives 0.44. That supports a large change's direction, and not its size. The other quantities are unchecked. No measured shift was compared for Mo. Measured with Ti alone, in other stacks: about +0.25 V for 1 nm of its oxide (Maeng et al., Applied Physics Letters 96, 082905, 2010).", "limits": "There is no silicon channel, gate metal or fixed charge, and the layer was put at the interface by hand. The potentials have no explicit long-range electrostatics. PET-MAD's energies favour large dipoles more than r²SCAN's do, so it probably exaggerates differences between layers. The slab's free faces can set its gap. The melt's height is fixed by an assumed volume for each oxide, which the added thickness mostly repeats.", "note": "This is one small glass. Its step scatters from glass to glass by 0.6 to 1.2 V, depending on the layer, so only the mean of many is a prediction. A state's shares are as the DFT code divides it among the atoms, and another division would give other shares.", "zero_of_the_shifts": "The blank only adds HfO₂ to HfO₂, which should shift nothing, yet its vacuum step lies 0.26 ± 0.05 V from that of the stack with no layer, for an unknown cause. So the zero of these shifts is unsure by about that much, and those from the blank were mostly more negative than the measured ones.", "threshold_shift_of_all_cells_V": {"mean": -0.268, "standard_error": 0.067, "cells": 127, "mean_from_the_stack_with_no_layer": -0.002}, "r2SCAN": {"vacuum_step_hafnia_less_silica_eV": -1.768, "slab_gap_eV": 1.879, "highest_filled_state_shares": {"Si": 0.0, "O": 0.95, "Hf": 0.02, "Ti": 0.02, "Mo": 0.01}, "lowest_empty_state_shares": {"Si": 0.0, "O": 0.35, "Hf": 0.04, "Ti": 0.0, "Mo": 0.6}, "threshold_shift_V": 0.376, "largest_force_left_eV_per_angstrom": 0.043, "dopants": {"Mo": {"effective_coordination_number": 4.28, "oxygen_bond_angstrom": 1.803, "share_of_its_oxygens_on_Si": 0.06, "share_of_its_oxygens_on_Hf": 0.5}, "Ti": {"effective_coordination_number": 4.42, "oxygen_bond_angstrom": 1.88, "share_of_its_oxygens_on_Si": 0.06, "share_of_its_oxygens_on_Hf": 0.5}}, "Si_O_Si_bridges": 47, "oxygens_on_one_Si": 2, "O_O_bonds": 0}, "structure_from_the_learned_potentials": {"cell_angstrom": [10.5, 10.5, 30.0], "elements": "Si O O O O O O O O O Si Si O Si O O O O O Si O O Si Si Si O O Si O O O O O Si Si Si Si O O O Si O Si O O Si O Si O O O O O O O Si Si O O Si O Si Si O O Si O O O O O Si Hf Hf O Hf Hf O O O Hf O Hf O O O O O O O O O O O Hf Hf O O O O O O O O O O O Hf O O O Hf O Hf Hf O Hf O O Hf O Hf Hf O O Hf O O Hf O O Hf Hf O Hf O O O Hf O Hf O O Hf O O O Ti O Mo O O Mo Ti Ti O Mo O O O O O O O Ti O Mo O O O O O", "tags": "0100100000001111101000011001101000111101010101101010101100100110000111101112121222122222222111221122211212211212121112121222111221112121111212211111111111111111111111111111", "positions_angstrom": [[1.001, 0.464, 6.332], [0.722, 9.121, 10.026], [0.733, 9.462, 5.705], [10.414, 1.648, 5.99], [5.329, 8.568, 12.1], [9.079, 9.995, 8.669], [3.467, 5.588, 7.544], [7.79, 6.24, 5.344], [2.524, 7.428, 5.719], [0.857, 7.606, 7.657], [3.625, 1.691, 6.796], [9.263, 5.832, 5.926], [8.661, 1.359, 19.061], [4.083, 9.553, 11.695], [5.255, 6.955, 18.627], [6.655, 4.164, 11.691], [7.269, 6.697, 11.648], [1.061, 4.887, 7.893], [0.743, 10.263, 12.347], [0.24, 6.236, 8.287], [2.949, 3.075, 7.282], [9.174, 3.035, 8.023], [0.988, 7.881, 6.054], [7.825, 5.232, 11.267], [2.292, 3.637, 11.333], [4.939, 6.402, 5.396], [7.831, 2.153, 5.966], [0.198, 1.23, 11.823], [0.186, 6.333, 9.891], [4.55, 7.909, 7.476], [5.168, 2.123, 10.098], [6.599, 3.22, 8.023], [0.977, 0.293, 7.938], [2.572, 4.368, 8.156], [6.353, 2.633, 11.16], [0.053, 10.357, 9.2], [0.256, 5.976, 11.473], [7.417, 9.047, 10.526], [10.41, 6.859, 5.334], [0.53, 5.754, 14.559], [3.802, 6.824, 6.511], [7.709, 2.361, 10.268], [9.294, 2.764, 6.4], [8.041, 4.86, 9.678], [5.089, 1.95, 6.128], [6.386, 7.9, 11.064], [2.676, 3.938, 9.749], [7.906, 3.385, 9.001], [1.256, 2.442, 11.695], [3.947, 0.714, 8.029], [3.804, 0.374, 12.574], [9.305, 6.053, 7.551], [0.437, 7.498, 12.21], [6.349, 5.993, 7.506], [1.537, 5.029, 11.798], [4.33, 1.87, 12.972], [7.565, 9.588, 9.0], [6.233, 4.165, 5.569], [2.741, 8.645, 11.704], [6.339, 5.727, 5.899], [6.504, 0.295, 8.774], [5.011, 0.719, 9.262], [1.156, 8.892, 11.574], [2.498, 0.951, 5.884], [7.126, 8.416, 7.981], [6.422, 2.822, 6.436], [9.533, 4.225, 5.674], [9.353, 5.256, 11.896], [5.6, 7.248, 9.789], [3.609, 3.141, 12.165], [4.422, 10.048, 10.196], [5.906, 7.376, 8.211], [1.883, 2.687, 20.513], [8.904, 2.871, 20.578], [7.12, 1.523, 21.039], [8.826, 7.021, 24.237], [5.221, 8.108, 20.516], [1.822, 8.275, 22.653], [10.446, 9.849, 17.325], [1.826, 0.301, 22.848], [3.575, 9.687, 23.137], [5.325, 8.275, 22.655], [7.198, 5.456, 19.222], [0.078, 5.871, 24.661], [3.575, 3.064, 24.608], [8.825, 5.549, 22.851], [0.075, 8.311, 24.61], [5.324, 3.025, 22.651], [7.071, 3.063, 24.607], [7.074, 8.314, 24.612], [3.576, 0.624, 24.661], [1.389, 8.727, 15.019], [10.473, 4.209, 21.017], [8.885, 6.702, 18.998], [3.575, 4.436, 23.136], [0.075, 9.686, 23.139], [8.841, 4.191, 19.069], [8.494, 9.492, 19.113], [0.076, 3.063, 24.606], [7.074, 0.624, 24.666], [1.826, 3.026, 22.652], [1.856, 9.436, 18.958], [1.806, 4.278, 19.343], [3.576, 5.874, 24.664], [1.691, 1.376, 18.895], [8.824, 8.276, 22.655], [5.327, 0.3, 22.847], [0.048, 0.183, 19.204], [3.691, 9.144, 17.231], [5.324, 5.55, 22.848], [5.939, 1.466, 18.878], [7.075, 9.686, 23.141], [3.582, 9.369, 20.963], [1.827, 7.021, 24.235], [3.556, 5.306, 19.098], [3.68, 4.101, 20.962], [5.348, 2.886, 20.524], [8.824, 0.299, 22.852], [3.565, 6.842, 20.562], [5.326, 1.771, 24.235], [7.108, 4.129, 20.962], [8.825, 1.772, 24.236], [5.325, 7.021, 24.237], [7.074, 5.874, 24.661], [3.731, 1.618, 20.349], [3.519, 0.351, 18.688], [6.988, 6.947, 20.651], [0.076, 0.624, 24.662], [1.826, 1.773, 24.235], [7.287, 5.478, 17.156], [0.128, 6.919, 20.784], [1.874, 8.049, 20.506], [7.074, 4.437, 23.136], [5.54, 9.564, 19.022], [0.076, 4.437, 23.136], [5.235, 7.024, 15.869], [7.0, 9.489, 21.043], [1.686, 6.875, 18.715], [8.826, 8.014, 20.526], [1.828, 5.551, 22.845], [0.054, 5.462, 19.295], [3.571, 8.314, 24.607], [8.824, 3.025, 22.653], [1.551, 8.406, 17.079], [2.281, 3.685, 15.142], [0.395, 4.856, 17.232], [7.998, 3.077, 14.902], [5.359, 8.264, 17.278], [0.063, 1.68, 20.725], [9.109, 1.813, 14.722], [2.399, 6.674, 16.201], [5.358, 4.061, 15.561], [1.548, 5.132, 15.939], [3.824, 3.018, 16.059], [0.066, 7.648, 14.621], [0.026, 2.293, 15.505], [7.142, 0.337, 19.623], [5.385, 4.327, 19.08], [10.291, 1.036, 10.268], [3.3, 4.533, 17.23], [0.036, 9.443, 20.864], [5.921, 1.872, 12.516], [10.196, 7.559, 16.468], [7.097, 8.736, 16.845], [8.835, 9.131, 16.309], [3.8, 1.648, 17.252], [6.32, 5.557, 15.67], [9.028, 8.612, 14.566], [4.156, 2.009, 14.542], [7.312, 5.793, 14.328], [8.486, 0.382, 15.689], [9.502, 1.605, 12.851]]}, "structure_after_r2SCAN": {"cell_angstrom": [10.5, 10.5, 30.0], "elements": "Si O O O O O O O O O Si Si O Si O O O O O Si O O Si Si Si O O Si O O O O O Si Si Si Si O O O Si O Si O O Si O Si O O O O O O O Si Si O O Si O Si Si O O Si O O O O O Si Hf Hf O Hf Hf O O O Hf O Hf O O O O O O O O O O O Hf Hf O O O O O O O O O O O Hf O O O Hf O Hf Hf O Hf O O Hf O Hf Hf O O Hf O O Hf O O Hf Hf O Hf O O O Hf O Hf O O Hf O O O Ti O Mo O O Mo Ti Ti O Mo O O O O O O O Ti O Mo O O O O O", "tags": "0100100000001111101000011001101000111101010101101010101100100110000111101112121222122222222111221122211212211212121112121222111221112121111212211111111111111111111111111111", "positions_angstrom": [[1.001, 0.464, 6.332], [0.734, 9.124, 9.998], [0.733, 9.462, 5.705], [10.414, 1.648, 5.99], [5.341, 8.557, 12.103], [9.079, 9.995, 8.669], [3.467, 5.588, 7.544], [7.79, 6.24, 5.344], [2.524, 7.428, 5.719], [0.857, 7.606, 7.657], [3.625, 1.691, 6.796], [9.263, 5.832, 5.926], [8.823, 1.464, 18.834], [4.102, 9.536, 11.668], [5.353, 7.096, 18.395], [6.67, 4.161, 11.684], [7.296, 6.7, 11.613], [1.061, 4.887, 7.893], [0.786, 10.268, 12.314], [0.24, 6.236, 8.287], [2.949, 3.075, 7.282], [9.174, 3.035, 8.023], [0.988, 7.881, 6.054], [7.845, 5.228, 11.262], [2.336, 3.646, 11.313], [4.939, 6.402, 5.396], [7.831, 2.153, 5.966], [0.249, 1.238, 11.806], [0.192, 6.336, 9.889], [4.55, 7.909, 7.476], [5.172, 2.12, 10.089], [6.599, 3.22, 8.023], [0.977, 0.293, 7.938], [2.572, 4.368, 8.156], [6.366, 2.632, 11.138], [0.049, 10.363, 9.193], [0.276, 5.97, 11.465], [7.42, 9.055, 10.527], [10.41, 6.859, 5.334], [0.605, 5.869, 14.386], [3.802, 6.824, 6.511], [7.723, 2.356, 10.262], [9.294, 2.764, 6.4], [8.049, 4.858, 9.675], [5.089, 1.95, 6.128], [6.398, 7.899, 11.054], [2.715, 3.953, 9.74], [7.906, 3.385, 9.001], [1.329, 2.424, 11.647], [3.947, 0.714, 8.029], [3.813, 0.372, 12.523], [9.305, 6.053, 7.551], [0.448, 7.516, 12.168], [6.349, 5.993, 7.506], [1.565, 5.029, 11.78], [4.365, 1.857, 12.912], [7.565, 9.588, 9.0], [6.233, 4.165, 5.569], [2.761, 8.628, 11.66], [6.339, 5.727, 5.899], [6.504, 0.295, 8.774], [5.015, 0.715, 9.254], [1.182, 8.9, 11.532], [2.498, 0.951, 5.884], [7.126, 8.416, 7.981], [6.422, 2.822, 6.436], [9.533, 4.225, 5.674], [9.378, 5.246, 11.884], [5.601, 7.25, 9.789], [3.66, 3.154, 12.138], [4.446, 10.024, 10.174], [5.906, 7.376, 8.211], [2.03, 2.814, 20.275], [9.052, 2.961, 20.333], [7.264, 1.615, 20.805], [8.975, 7.114, 23.988], [5.366, 8.223, 20.262], [1.972, 8.369, 22.404], [10.619, 9.992, 17.094], [1.975, 0.394, 22.598], [3.724, 9.781, 22.887], [5.474, 8.369, 22.406], [7.353, 5.55, 18.998], [0.227, 5.965, 24.411], [3.724, 3.158, 24.359], [8.974, 5.642, 22.602], [0.224, 8.404, 24.36], [5.473, 3.118, 22.402], [7.22, 3.157, 24.358], [7.224, 8.407, 24.363], [3.726, 0.718, 24.412], [1.471, 8.818, 14.803], [10.629, 4.304, 20.771], [9.026, 6.806, 18.764], [3.725, 4.53, 22.887], [0.224, 9.779, 22.89], [8.992, 4.296, 18.834], [8.631, 9.581, 18.822], [0.225, 3.156, 24.356], [7.223, 0.717, 24.417], [1.975, 3.119, 22.402], [1.985, 9.559, 18.741], [1.964, 4.417, 19.126], [3.725, 5.967, 24.414], [1.833, 1.505, 18.675], [8.974, 8.369, 22.406], [5.476, 0.393, 22.598], [0.199, 0.313, 18.98], [3.804, 9.277, 17.001], [5.473, 5.644, 22.599], [6.133, 1.62, 18.634], [7.224, 9.78, 22.892], [3.73, 9.488, 20.708], [1.976, 7.114, 23.986], [3.71, 5.438, 18.871], [3.83, 4.205, 20.727], [5.5, 2.988, 20.275], [8.973, 0.393, 22.603], [3.705, 6.956, 20.342], [5.475, 1.865, 23.986], [7.261, 4.228, 20.719], [8.974, 1.865, 23.987], [5.474, 7.115, 23.988], [7.223, 5.968, 24.412], [3.882, 1.735, 20.124], [3.645, 0.455, 18.487], [7.12, 7.055, 20.402], [0.225, 0.717, 24.413], [1.976, 1.866, 23.985], [7.384, 5.562, 16.945], [0.277, 7.028, 20.538], [2.015, 8.156, 20.261], [7.223, 4.53, 22.887], [5.686, 9.704, 18.788], [0.225, 4.53, 22.886], [5.36, 7.091, 15.643], [7.164, 9.593, 20.782], [1.836, 7.008, 18.476], [8.966, 8.127, 20.27], [1.977, 5.644, 22.596], [0.2, 5.569, 19.045], [3.72, 8.408, 24.357], [8.974, 3.119, 22.404], [1.695, 8.532, 16.843], [2.43, 3.813, 14.916], [0.554, 4.963, 17.022], [8.18, 3.279, 14.895], [5.47, 8.378, 17.02], [0.217, 1.788, 20.508], [9.236, 1.964, 14.725], [2.53, 6.793, 15.972], [5.475, 4.149, 15.252], [1.684, 5.252, 15.708], [3.954, 3.144, 15.886], [0.106, 7.768, 14.468], [0.182, 2.388, 15.494], [7.287, 0.444, 19.367], [5.528, 4.45, 18.854], [10.293, 1.039, 10.268], [3.443, 4.671, 17.006], [0.166, 9.55, 20.625], [5.959, 1.844, 12.485], [10.285, 7.68, 16.311], [7.19, 8.829, 16.644], [8.956, 9.28, 16.191], [3.95, 1.818, 17.128], [6.451, 5.635, 15.441], [9.114, 8.829, 14.44], [4.21, 1.981, 14.484], [7.488, 5.917, 14.144], [8.552, 0.569, 15.695], [9.6, 1.659, 12.87]]}, "run_times": ["melt and quench of 2 cells with the learned potential PET-MAD, 64 runs (172 atoms): 2,129 to 6,232 s each on 4 vCPUs (AMD EPYC, Intel Xeon).", "r²SCAN relaxation, 128 runs (172 atoms): 163 to 1,168 s each on 16 vCPUs (AMD EPYC, Intel Xeon).", "HSE06 single point, 4 runs (172 atoms): 788 to 1,011 s each on 16 vCPUs (AMD EPYC)."]}